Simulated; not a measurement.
{"formula": "CrGeWO6", "space_group": "P4_2nm", "property": "effective masses", "method": {"name": "r²SCAN+U without spin–orbit coupling or phonons, as the bare bands' conductivity masses, averaged over each edge's carriers at 300 K", "program": "The DFT code and BoltzTraP2 26.3.1"}, "notes": ["A carrier's mass is the harmonic mean over directions.", "The distance to the next band is the least at one k-point, among the states within 0.1 eV of the edge.", "Spin–orbit coupling on its heavy atoms can change the masses markedly.", "The moments are held in their order, which a real crystal may have lost at 300 K. Another order, even of nearly the same energy, can halve or double a heavy mass.", "Values are capped at 50 mₑ. A heavier mass is only rough, and the interpolation's noise can make it far too light.", "These masses can depend strongly on the U, and with the same U two codes differed by a quarter in one of our tests. Real carriers in such a crystal may hop as small polarons, which are left out.", "Coordinates of k are in the reciprocal axes of the conventional cell.", "The remaining notes are on the crystal's structure and ground state.", "The gap in r²SCAN+U may be too narrow, but a U on Mo or W can also open a gap in a crystal that is really a metal.", "The magnetic orders were compared without spin–orbit coupling, which is strong on W, and can change which is lowest.", "r²SCAN+U can choose the wrong magnetic order, or give one to a crystal that really has none."], "caution": "Some of these results are doubtful; see the notes after them.", "structure": {"cell": {"a": 4.509, "c": 9.015}, "sites": [["Cr", "2a", 0, 0, 0], ["Ge", "2a", 0, 0, 0.3355], ["W", "2a", 0, 0, 0.6686], ["O", "4c", 0.1912, 0.1912, 0.4971], ["O", "4c", 0.1955, 0.1955, 0.1752], ["O", "4c", 0.204, 0.204, 0.8361]], "relaxed_in": "r²SCAN+U (U = 1 eV on Cr and 3 eV on W)", "starting_structure": "a calculated one from the Alexandria database"}, "values": {"electron_mass_mₑ": 3.9, "electron_masses_by_direction_mₑ": {"in the ab plane": 2.6, "along c": "over 50"}, "electron_density_of_states_mass_mₑ": 6.0, "effective_density_of_conduction_states_at_300_K_per_cm3": 3.7e+20, "conduction_bottom_at": "M", "distance_to_the_next_conduction_band_of_its_spin_eV": 0.43, "hole_mass_mₑ": 4.9, "hole_masses_by_direction_mₑ": {"in the ab plane": 7.7, "along c": 2.9}, "hole_density_of_states_mass_mₑ": 10, "effective_density_of_valence_states_at_300_K_per_cm3": 8.5e+20, "valence_top_at": "near k = (0.26, 0.21, 0.5)", "distance_to_the_next_valence_band_of_its_spin_eV": 0.21}, "ground_state": {"method": "r²SCAN+U", "program": "dft", "energy_above_hull_meV_per_atom": 0, "magnetic_order": "antiferromagnetic"}, "notes_on_the_results": {"notes": ["Electrons, whose edge lies at M: 2.63 mₑ in the ab plane and 230 along c, with a harmonic mean of 3.93. Their density-of-states mass, with all bands and valleys, is 6.01 mₑ. At the edge's own wavevector, the next band of its spin lies 0.70 eV higher. Among the states within 0.1 eV of the edge, that vertical distance falls to about 0.43 eV.", "HSE06 puts the valence top at R, so the holes' masses may differ from these."], "on_the_method": {"known_error": "We have no test on magnets or on bands as narrow as its electrons' and holes', whose masses depend strongly on the functional and the U, and whose real carriers often hop as small polarons."}}, "run_times": {"this_property": ["r²SCAN+U single point with band energies, 6 runs (18 atoms, 192 k-points, spin-polarised): from 23 s (bands at 20 k-points) to 72 s (bands at 320 k-points) on 16 vCPUs (AMD EPYC), summing to 4.9 min.", "BoltzTraP2, band interpolation and Boltzmann transport (18 atoms, 8 bands, 332 irreducible k-points): 6 s on 4 vCPUs (AMD EPYC).", "Together these used 79 vCPU-minutes."]}}